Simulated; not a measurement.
{"series": "Mean threshold displacement energies in the 2H structure", "what_changes": "the crystal and the struck atom", "about": "These values are gathered from the members' own records, and the series may have further members that aren't given here. A pair of members is compared in the methods that have both. The methods disagree on it if two put it in opposite orders, each by more than any stated margin, and it's otherwise too close to tell if one is within that margin. Signs are counted likewise. A percentage is null where the mean size is within the margin. Agreement between methods doesn't show that they're right.", "quantities": [{"quantity": "the mean over random directions of the threshold for any lasting damage, in eV", "methods_and_checks": ["Molecular dynamics in r²SCAN, in VASP, from rest, in cells of about 140 to 200 atoms. The damage may be among any of the crystal's elements, and not only the struck one. In crystals of this sort these thresholds haven't been checked against measurements. In oxides, the same method's least thresholds for O came out 60% and 72% under two measured ones."], "members": [{"member": "Mo, bonded to 6 S, in MoS2 (2H structure)", "note": "It's the mean of only 6 directions, with a standard error of 14%. In 1 of its 6 directions, the kick empties a site of another element, and none of Mo.", "r²SCAN": 25.8}, {"member": "S, bonded to 3 Mo, in MoS2 (2H structure)", "note": "It's the mean of only 6 directions, with a standard error of 23%.", "r²SCAN": 23.5}, {"member": "S, bonded to 3 W, in WS2 (2H structure)", "note": "It's the mean of only 6 directions, with a standard error of 30%.", "r²SCAN": 21.7}, {"member": "Se, bonded to 3 W, in WSe2 (2H structure)", "note": "It's the mean of only 6 directions, with a standard error of 25%. In 1 of its 6 directions, the kick empties a site of another element, and none of Se.", "r²SCAN": 33.4}, {"member": "W, bonded to 6 S, in WS2 (2H structure)", "note": "It's the mean of only 6 directions, with a standard error of 21%.", "r²SCAN": 25.9}, {"member": "W, bonded to 6 Se, in WSe2 (2H structure)", "note": "It's the mean of only 6 directions, with a standard error of 10%. In 1 of its 6 directions, the kick empties a site of another element, and none of W.", "r²SCAN": 35.0}]}, {"quantity": "the mean over random directions of the threshold for a vacancy and an interstitial, in eV", "methods_and_checks": ["Molecular dynamics in r²SCAN, in VASP, from rest, in cells of about 140 to 200 atoms. The damage may be among any of the crystal's elements, and not only the struck one. In crystals of this sort these thresholds haven't been checked against measurements. In oxides, the same method's least thresholds for O came out 60% and 72% under two measured ones."], "members": [{"member": "Mo, bonded to 6 S, in MoS2 (2H structure)", "note": "It's the mean of only 6 directions, with a standard error of 13%. In 1 of its 6 directions, the kick empties a site of another element, and none of Mo.", "r²SCAN": 26.1}, {"member": "S, bonded to 3 Mo, in MoS2 (2H structure)", "note": "It's the mean of only 6 directions, with a standard error of 23%.", "r²SCAN": 23.5}, {"member": "S, bonded to 3 W, in WS2 (2H structure)", "note": "It's the mean of only 6 directions, with a standard error of 30%.", "r²SCAN": 21.7}, {"member": "Se, bonded to 3 W, in WSe2 (2H structure)", "note": "It's the mean of only 6 directions, with a standard error of 25%. In 1 of its 6 directions, the kick empties a site of another element, and none of Se.", "r²SCAN": 33.4}, {"member": "W, bonded to 6 S, in WS2 (2H structure)", "note": "It's the mean of only 6 directions, with a standard error of 21%.", "r²SCAN": 25.9}, {"member": "W, bonded to 6 Se, in WSe2 (2H structure)", "note": "It's the mean of only 6 directions, with a standard error of 11%. In 2 of its 6 directions, the kick empties a site of another element, and none of W.", "r²SCAN": 40.3}]}]}